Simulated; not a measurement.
{"material": "amorphous SiO₂/largely crystalline HfO₂ with an oxide layer of 50% Ba and 50% Te", "family": "dipole layers between amorphous silica and largely crystalline hafnia", "design": {"dopant": "Te", "codopant": "Ba", "share": 50}, "added_cations_1e14_per_cm2": {"Ba": 3.63, "Te": 3.63}, "method": "Learned potentials made this structure. NEP89 quenched the two films, and PET-MAD relaxed them, and then, with every mass set to 25 u, melted the middle of the stack at 5000 K, held it at 3200 K for 4.5 ps, cooled it to 1400 K in 9 ps and then to 100 K, and relaxed it. r²SCAN at 500 eV (PAW, Γ point, dipole correction) then relaxed it for up to 12 steps, towards 0.12 eV/Å. Atoms tagged 0 stayed where the potentials put them, and those tagged 2 moved as one body. The undoped stacks' and crystalline oxides' values were calculated beforehand in the DFT code, with the same PAW files. A threshold shift is the vacuum step of a blank, which is the same stack with a layer of HfO₂, less this stack's.", "check_against_measurements": "This method missed its check: for six elements, differences between mean shifts were 0.32 V off, where 0.25 was allowed and predicting no change gives 0.44. That supports a large change's direction, and not its size. The other quantities are unchecked. No measured shift was compared for Ba. No measured shift was compared for Te.", "limits": "There is no silicon channel, gate metal or fixed charge, and the layer was put at the interface by hand. The potentials have no explicit long-range electrostatics. PET-MAD's energies favour large dipoles more than r²SCAN's do, so it probably exaggerates differences between layers. The slab's free faces can set its gap. The melt's height is fixed by an assumed volume for each oxide, which the added thickness mostly repeats.", "note": "This is one small glass. Its step scatters from glass to glass by 0.6 to 1.2 V, depending on the layer, so only the mean of many is a prediction. A state's shares are as the DFT code divides it among the atoms, and another division would give other shares.", "zero_of_the_shifts": "The blank only adds HfO₂ to HfO₂, which should shift nothing, yet its vacuum step lies 0.26 ± 0.05 V from that of the stack with no layer, for an unknown cause. So the zero of these shifts is unsure by about that much, and those from the blank were mostly more negative than the measured ones.", "threshold_shift_of_all_cells_V": {"mean": -1.042, "standard_error": 0.08, "cells": 127, "mean_from_the_stack_with_no_layer": -0.766}, "r2SCAN": {"vacuum_step_hafnia_less_silica_eV": 0.344, "slab_gap_eV": 3.5, "highest_filled_state_shares": {"O": 0.95, "Si": 0.0, "Hf": 0.05, "Te": 0.0, "Ba": 0.0}, "lowest_empty_state_shares": {"O": 0.43, "Si": 0.0, "Hf": 0.05, "Te": 0.5, "Ba": 0.01}, "threshold_shift_V": -2.021, "largest_force_left_eV_per_angstrom": 0.12, "dopants": {"Ba": {"effective_coordination_number": 5.12, "oxygen_bond_angstrom": 2.689, "share_of_its_oxygens_on_Si": 0.11, "share_of_its_oxygens_on_Hf": 0.63}, "Te": {"effective_coordination_number": 3.14, "oxygen_bond_angstrom": 1.894, "share_of_its_oxygens_on_Si": 0.0, "share_of_its_oxygens_on_Hf": 0.58}}, "Si_O_Si_bridges": 47, "oxygens_on_one_Si": 2, "O_O_bonds": 0}, "structure_from_the_learned_potentials": {"cell_angstrom": [10.5, 10.5, 30.0], "elements": "O O O O Si O O Si Si Si O O Si O O O O Si Si O O O O O Si Si O Si O O O O O Si Si Si O Si Si Si Si O O O O O O Si O O O O O O O O O O Si Si Si O O Si O O Si O O O Si O O O Hf O O Hf O O O Hf O O Hf O Hf Hf O O O O Hf Hf Hf O O O Hf Hf O O O O O O O Hf Hf Hf Hf O O Hf Hf O O O O Hf O O Hf Hf O Hf O Hf O O O Hf O O O O O O Hf O O O O O O Te Ba O Ba Te O O O Te O Te O O O O O Ba Ba O", "tags": "01001011111001110110111010011010100000000111001001101010000100000110111021211212122221222112111221122222221111111222111112112112121212122222121111111111111111111111", "positions_angstrom": [[6.782, 2.084, 7.488], [8.81, 8.457, 10.62], [2.41, 1.189, 8.286], [6.141, 0.869, 5.249], [0.906, 6.573, 12.214], [6.708, 7.78, 6.517], [5.374, 7.657, 12.15], [10.478, 0.944, 11.477], [0.11, 5.32, 9.755], [6.141, 8.891, 12.975], [2.68, 3.567, 12.149], [4.824, 8.987, 5.37], [7.979, 6.825, 6.935], [4.967, 2.263, 11.988], [4.497, 6.223, 9.875], [1.024, 6.437, 10.563], [10.348, 5.186, 8.17], [2.51, 0.334, 9.669], [8.326, 7.11, 9.835], [9.706, 1.882, 7.891], [1.457, 0.713, 10.844], [9.778, 0.607, 17.09], [9.132, 5.771, 10.255], [5.014, 4.557, 7.686], [5.263, 0.909, 11.132], [10.426, 5.354, 6.555], [1.465, 5.712, 6.103], [1.052, 3.675, 11.92], [2.208, 9.302, 9.274], [2.702, 5.34, 8.381], [0.632, 3.89, 10.353], [10.083, 3.88, 5.999], [0.242, 2.3, 12.363], [9.359, 0.531, 8.725], [7.016, 2.098, 5.876], [4.957, 0.007, 5.977], [5.346, 5.989, 5.427], [6.513, 0.741, 8.345], [1.21, 9.049, 8.009], [5.143, 7.518, 6.037], [9.977, 2.309, 6.344], [6.873, 6.662, 10.369], [10.026, 10.128, 12.336], [10.098, 3.957, 15.882], [9.336, 6.486, 6.06], [7.905, 10.429, 8.364], [3.874, 0.348, 10.512], [2.366, 6.455, 7.254], [0.948, 1.643, 6.01], [5.784, 10.25, 12.109], [6.201, 1.176, 9.865], [7.331, 5.355, 7.124], [10.098, 7.49, 12.667], [8.602, 1.874, 5.536], [4.077, 3.609, 9.958], [1.222, 7.476, 7.799], [6.362, 3.542, 5.475], [3.753, 7.246, 6.9], [2.174, 0.802, 6.69], [5.487, 6.379, 11.151], [5.979, 4.816, 6.405], [10.334, 9.829, 8.284], [5.356, 10.391, 7.574], [4.13, 4.898, 9.002], [1.809, 9.721, 6.661], [2.179, 7.213, 12.881], [4.211, 3.652, 11.584], [3.577, 0.885, 5.869], [9.421, 1.023, 10.267], [5.134, 4.964, 11.968], [9.173, 8.72, 12.182], [8.545, 7.534, 8.255], [7.672, 5.621, 22.925], [0.77, 7.11, 19.177], [2.42, 6.74, 23.221], [2.408, 7.007, 21.111], [0.643, 4.603, 19.072], [9.422, 1.489, 23.223], [7.724, 9.772, 18.975], [7.67, 8.147, 22.733], [7.553, 7.094, 19.033], [4.17, 4.157, 24.321], [4.162, 2.9, 22.738], [5.921, 8.113, 24.684], [2.42, 1.492, 23.223], [5.929, 9.518, 20.788], [5.922, 6.739, 23.216], [4.17, 9.406, 24.319], [2.423, 5.306, 24.751], [9.418, 9.561, 20.843], [4.111, 9.689, 19.041], [0.667, 8.147, 22.735], [7.68, 8.43, 20.59], [2.441, 0.48, 19.403], [4.163, 3.041, 20.606], [5.924, 5.305, 24.745], [0.668, 2.898, 22.74], [4.18, 1.68, 19.154], [9.444, 0.492, 19.32], [5.922, 1.489, 23.221], [9.421, 2.862, 24.693], [2.418, 8.114, 24.691], [5.92, 0.053, 24.748], [2.422, 0.055, 24.749], [4.17, 0.374, 22.929], [7.67, 2.897, 22.737], [9.385, 1.748, 21.026], [9.455, 5.778, 19.312], [7.682, 3.136, 20.567], [0.651, 3.177, 20.6], [4.164, 8.382, 20.626], [2.622, 6.014, 17.29], [5.944, 1.734, 21.04], [0.67, 9.402, 24.32], [7.671, 9.402, 24.318], [9.422, 0.052, 24.75], [2.483, 4.256, 20.804], [5.848, 4.254, 20.662], [5.987, 6.994, 21.085], [5.894, 0.423, 19.289], [9.389, 7.003, 20.992], [7.671, 0.372, 22.931], [2.36, 5.768, 19.432], [5.98, 5.797, 19.362], [9.42, 8.11, 24.687], [0.674, 8.455, 20.669], [9.397, 4.28, 20.82], [7.672, 4.155, 24.318], [7.678, 1.809, 19.029], [9.42, 5.304, 24.747], [3.967, 4.333, 18.734], [0.671, 4.154, 24.324], [2.434, 1.745, 21.083], [5.92, 2.865, 24.689], [0.687, 1.795, 19.159], [0.671, 0.371, 22.93], [0.673, 5.619, 22.931], [2.42, 2.864, 24.695], [9.423, 6.738, 23.218], [4.162, 8.149, 22.735], [5.934, 0.17, 17.171], [4.17, 5.623, 22.93], [8.035, 5.841, 15.149], [2.419, 9.534, 20.897], [5.461, 8.982, 14.407], [4.013, 4.714, 16.836], [7.093, 8.076, 16.497], [1.111, 10.227, 15.001], [1.377, 8.297, 16.964], [5.17, 1.101, 15.707], [0.68, 9.755, 19.053], [6.745, 1.45, 14.84], [9.617, 6.497, 17.253], [9.859, 5.743, 15.48], [2.284, 0.482, 17.269], [0.867, 1.168, 16.197], [7.738, 4.57, 18.964], [4.197, 6.889, 19.267], [0.576, 5.011, 12.722], [7.777, 8.745, 13.024], [5.121, 2.819, 16.6], [2.852, 9.457, 13.16], [7.805, 3.116, 16.632], [5.621, 5.673, 17.19]]}, "structure_after_r2SCAN": {"cell_angstrom": [10.5, 10.5, 30.0], "elements": "O O O O Si O O Si Si Si O O Si O O O O Si Si O O O O O Si Si O Si O O O O O Si Si Si O Si Si Si Si O O O O O O Si O O O O O O O O O O Si Si Si O O Si O O Si O O O Si O O O Hf O O Hf O O O Hf O O Hf O Hf Hf O O O O Hf Hf Hf O O O Hf Hf O O O O O O O Hf Hf Hf Hf O O Hf Hf O O O O Hf O O Hf Hf O Hf O Hf O O O Hf O O O O O O Hf O O O O O O Te Ba O Ba Te O O O Te O Te O O O O O Ba Ba O", "tags": "01001011111001110110111010011010100000000111001001101010000100000110111021211212122221222112111221122222221111111222111112112112121212122222121111111111111111111111", "positions_angstrom": [[6.782, 2.084, 7.488], [8.85, 8.437, 10.607], [2.41, 1.189, 8.286], [6.141, 0.869, 5.249], [0.994, 6.572, 12.16], [6.708, 7.78, 6.517], [5.435, 7.631, 12.126], [10.483, 0.943, 11.475], [0.14, 5.312, 9.751], [6.207, 8.856, 12.965], [2.702, 3.525, 12.141], [4.824, 8.987, 5.37], [7.979, 6.825, 6.935], [4.994, 2.245, 11.977], [4.51, 6.218, 9.868], [1.07, 6.44, 10.506], [10.348, 5.186, 8.17], [2.519, 0.33, 9.672], [8.354, 7.091, 9.839], [9.706, 1.882, 7.891], [1.454, 0.701, 10.824], [10.156, 0.157, 17.044], [9.167, 5.759, 10.259], [5.014, 4.557, 7.686], [5.283, 0.884, 11.137], [10.426, 5.354, 6.555], [1.465, 5.712, 6.103], [1.078, 3.657, 11.892], [2.227, 9.3, 9.256], [2.702, 5.34, 8.381], [0.685, 3.88, 10.316], [10.083, 3.88, 5.999], [0.245, 2.308, 12.329], [9.359, 0.531, 8.725], [7.016, 2.098, 5.876], [4.957, 0.007, 5.977], [5.346, 5.989, 5.427], [6.513, 0.741, 8.345], [1.21, 9.049, 8.009], [5.143, 7.518, 6.037], [9.977, 2.309, 6.344], [6.894, 6.621, 10.327], [10.029, 10.137, 12.329], [10.13, 3.676, 15.406], [9.336, 6.486, 6.06], [7.905, 10.429, 8.364], [3.883, 0.351, 10.509], [2.366, 6.455, 7.254], [0.948, 1.643, 6.01], [5.805, 10.204, 12.082], [6.204, 1.172, 9.86], [7.331, 5.355, 7.124], [10.222, 7.523, 12.622], [8.602, 1.874, 5.536], [4.077, 3.603, 9.946], [1.222, 7.476, 7.799], [6.362, 3.542, 5.475], [3.753, 7.246, 6.9], [2.174, 0.802, 6.69], [5.52, 6.355, 11.138], [5.979, 4.816, 6.405], [10.334, 9.829, 8.284], [5.356, 10.391, 7.574], [4.13, 4.898, 9.002], [1.809, 9.721, 6.661], [2.308, 7.133, 12.805], [4.232, 3.628, 11.572], [3.577, 0.885, 5.869], [9.426, 1.025, 10.261], [5.157, 4.938, 11.945], [9.23, 8.707, 12.167], [8.545, 7.534, 8.255], [8.114, 5.124, 22.808], [1.197, 6.627, 19.026], [2.862, 6.243, 23.105], [2.828, 6.509, 20.98], [1.072, 4.11, 18.937], [9.864, 0.992, 23.106], [8.141, 9.274, 18.855], [8.112, 7.65, 22.616], [7.982, 6.6, 18.93], [4.612, 3.66, 24.205], [4.604, 2.403, 22.622], [6.363, 7.616, 24.568], [2.862, 0.994, 23.106], [6.372, 9.033, 20.697], [6.364, 6.242, 23.1], [4.612, 8.909, 24.203], [2.865, 4.809, 24.635], [9.839, 9.058, 20.745], [4.576, 9.206, 18.936], [1.11, 7.65, 22.619], [8.108, 7.926, 20.49], [2.897, -0.03, 19.316], [4.594, 2.568, 20.493], [6.366, 4.808, 24.629], [1.111, 2.4, 22.624], [4.609, 1.211, 19.037], [9.864, -0.017, 19.252], [6.364, 0.992, 23.105], [9.864, 2.364, 24.577], [2.86, 7.616, 24.574], [6.363, -0.444, 24.632], [2.864, -0.442, 24.633], [4.612, -0.123, 22.813], [8.112, 2.4, 22.621], [9.862, 1.262, 20.908], [9.874, 5.277, 19.188], [8.116, 2.662, 20.466], [1.098, 2.686, 20.472], [4.608, 7.888, 20.525], [3.056, 5.581, 17.162], [6.375, 1.25, 20.926], [1.113, 8.905, 24.204], [8.114, 8.904, 24.202], [9.864, -0.445, 24.633], [2.926, 3.771, 20.653], [6.278, 3.766, 20.544], [6.429, 6.496, 20.968], [6.329, -0.045, 19.222], [9.835, 6.504, 20.868], [8.114, -0.125, 22.815], [2.792, 5.292, 19.287], [6.415, 5.307, 19.244], [9.862, 7.613, 24.571], [1.105, 7.942, 20.556], [9.836, 3.79, 20.695], [8.115, 3.658, 24.201], [8.121, 1.303, 18.966], [9.862, 4.807, 24.631], [4.432, 3.895, 18.573], [1.114, 3.657, 24.208], [2.856, 1.258, 20.959], [6.362, 2.368, 24.573], [1.143, 1.32, 18.986], [1.114, -0.126, 22.814], [1.115, 5.122, 22.815], [2.862, 2.367, 24.578], [9.865, 6.241, 23.102], [4.604, 7.652, 22.619], [6.354, -0.148, 17.062], [4.612, 5.126, 22.814], [8.378, 5.97, 14.877], [2.86, 9.033, 20.783], [5.511, 8.909, 14.386], [4.497, 4.333, 16.688], [7.347, 7.75, 16.513], [1.401, 10.152, 14.914], [1.717, 7.837, 16.844], [5.479, 0.77, 15.661], [1.106, 9.269, 18.965], [6.98, 1.033, 14.659], [9.956, 5.984, 17.142], [10.107, 5.503, 15.295], [2.699, -0.062, 17.182], [1.277, 0.859, 16.343], [8.164, 4.06, 18.837], [4.637, 6.413, 19.168], [0.615, 5.017, 12.647], [7.832, 8.701, 12.99], [5.621, 2.495, 16.531], [2.978, 9.41, 13.126], [8.29, 2.411, 16.557], [6.058, 5.327, 17.066]]}, "run_times": ["melt and quench of 2 cells with the learned potential PET-MAD, 64 runs (164 atoms): 2,436 to 5,922 s each on 4 vCPUs (AMD EPYC, Intel Xeon).", "r²SCAN relaxation, 127 runs (164 atoms): 134 to 1,048 s each on 16 vCPUs (AMD EPYC, Intel Xeon).", "HSE06 single point, 4 runs (164 atoms): 400 to 877 s each on 16 vCPUs (AMD EPYC, Intel Xeon)."]}